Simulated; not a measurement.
{"step": "SiClI3* → SiClI2* + I*", "face": "C54-TiSi₂(111)", "about": "Part of a network of reactions for the thermal atomic layer deposition of TiSi2 on itself. The slab was cut from the crystal at rev-vdW-DF2's lattice (a = 4.805, b = 8.267, c = 8.541 Å), and is 6.9 Å thick, with its lowest 42% of atoms held and Si outermost. In rev-vdW-DF2 it had the lowest surface energy of 26 endings of 9 low-index faces that aren't polar, each in its smallest cell, at chemical potentials midway between those of the film's equilibria with its two neighbouring solids. In rev-vdW-DF2's tests of this slab with Cl, CO and an adatom, a finer k-mesh than the energies' moved an energy of adsorption by up to 0.01 eV (1.1%), a wider cell (where the site was the same) by 0.006 eV (0.5%), and more held layers by 0.04 eV (3.5%), where the percentages are of those energies' mean size. The film is taken to be this form of the crystal, though it may grow in another, or be amorphous.", "method": "Plane-wave PAW DFT in our DFT code. rev-vdW-DF2 made the structures and vibrations, from starts that learned potentials proposed, and r²SCAN+rVV10, optB88-vdW and RPBE are single points on those structures. optB88-vdW is close kin to rev-vdW-DF2, so their agreement shows little, and RPBE has no dispersion, so it binds large fragments too weakly. A star marks what is adsorbed. Each fragment is alone in its cell on a clean face, where a film that grows is crowded and rough. Energies are electronic, with no zero-point energy unless they say so. The slab is Ti24Si48, with its lowest 30 atoms held, in a cell of 1.36 nm² by 25 Å, with a dipole correction. Its k-mesh is 2×2 shifted for structures and 3×3 for energies, which are extrapolated from a Gaussian smearing of 0.2 eV. Each energy had a search for lower electronic states. rev-vdW-DF2's also tested for a magnet, and the other methods have spin only where it found one. Wavenumbers are with the slab held still, so by the reduced mass the stretch of a bond to one of its atoms is too low, by up to about half where that atom is much the lighter. Reactants and products are each at their lowest found, and apart, from runs that aren't among those timed here. For a metal complex that any cycle doses, a whole silane, H2, O2, O3 and N2O, that is only among the forms in which it lands from the gas. Free molecules and solids were relaxed in rev-vdW-DF2 too, in cells and meshes of their own, and each method has one cutoff for them and the slab. Atoms count as bonded within 1.22 times the sum of their covalent radii plus 0.1 Å, and hollows of different stacking aren't told apart.", "search": "The learned potential PET-MAD began 18 scans and 40 guesses with the bonds half made, and refined the lowest, which it also tried at 24 other places. Another learned potential climbed from 32 copies of the lowest tops. DFT tried 4 of the lowest paths, and a lower one may exist. Moves between sites and conformers are taken to be faster than the step. One calculator jumped between all these structures, which is the likely cause of any warning on its trajectory's energy.", "known_errors": ["Against 15 barriers of small molecules on Ru, Rh, Ir and NiAl, derived from measurements (three are those of functionals that match molecular beams, one of them RPBE), the mean absolute error was 0.41 eV (46% of the mean size) in rev-vdW-DF2, 0.50 (55%) in r²SCAN+rVV10, 0.35 (39%) in optB88-vdW and 0.16 (18%) in RPBE. On average rev-vdW-DF2 put the 7 from the gas 0.56 eV (77%) too low, the 5 splittings on the surface 0.29 eV (31%) too low and the 3 recombinations 0.28 eV (22%) too high. In rev-vdW-DF2, 29 differences between them of over 0.2 eV (0.87 on average) were 58% off, and 86% had the right sign. So rev-vdW-DF2 missed our pass mark (0.2 eV and 25%, with differences under 50% off and 85% right in sign). RPBE met it. Trends between faces are barely tested. No measured case had a halogen, a precursor or a large ligand, or was on Mo or a silicide.", "A random 162 steps were searched again on PET-MAD alone, about three times as hard and from another seed. In rev-vdW-DF2 its top was over 0.1 eV lower (about 14% of a typical barrier) in 24, and that much higher in 11. Only 10 of the lower ones were converged saddles that lead to the products, and those were at most 0.5 eV lower.", "As a test of the program alone, VASP made r²SCAN+rVV10 single points on the same structures for 1099 steps of smaller fragments without spin. Its barriers differed from our DFT code's by a mean 0.004 eV (0.6% of their mean size), and by at most 0.03."], "outcome": "The top is a saddle that was converged on DFT's forces, with a negative curvature along its mode. DFT relaxations from its two sides gave the structures before and after it. Those could stop at 0.05 eV/Å, so either may be a shelf and no true minimum.", "top_above_the_reactants_eV": {"rev-vdW-DF2": 0.13, "r²SCAN+rVV10": 0.25, "optB88-vdW": 0.15, "RPBE": 0.31, "range": "0.18 eV, 86% of their mean size (0.12 eV without RPBE)"}, "top_above_the_free_molecule_eV": {"rev-vdW-DF2": -0.6, "r²SCAN+rVV10": -0.43, "optB88-vdW": -0.66, "RPBE": 0.7, "range": "1.36 eV, 228% of their mean size (0.23 eV without RPBE)", "signs": "differ, but only by RPBE's"}, "reaction_energy_eV": {"rev-vdW-DF2": -1.23, "r²SCAN+rVV10": -1.17, "optB88-vdW": -1.16, "RPBE": -1.02, "range": "0.21 eV, 18% of their mean size (0.07 eV without RPBE)", "signs": "agree"}, "rates": {"about": "By transition-state theory, at kT/h over the highest in free energy of the top and the two sides, with no tunnelling, diffusion or count of equivalent paths. Where two fragments meet, a constant is per site, and is to be multiplied by both coverages. The adsorbate's atoms vibrate harmonically on a rigid slab, with imaginary modes and those under 50 cm⁻¹ raised to that, which understates the entropy of what is loosely bound.", "°C": [200, 300, 400], "forward": {"rev-vdW-DF2_zero_point_change_to_the_top_eV": -0.02, "rev-vdW-DF2_prefactor_over_the_top_at_300_°C_per_s": "6.1e+12", "log10_rate_constant_per_s": {"rev-vdW-DF2": [11.6, 11.9, 12.0], "r²SCAN+rVV10": [10.3, 10.7, 11.1], "optB88-vdW": [11.4, 11.7, 11.9], "RPBE": [9.7, 10.3, 10.7], "range": [1.9, 1.6, 1.3], "range_without_RPBE": [1.3, 1.2, 0.9]}}, "backward": {"rev-vdW-DF2_zero_point_change_to_the_top_eV": -0.01, "rev-vdW-DF2_prefactor_over_the_top_at_300_°C_per_s": "4.8e+12", "log10_rate_constant_per_s": {"rev-vdW-DF2": [-1.7, 0.8, 2.6], "r²SCAN+rVV10": [-2.4, 0.2, 2.1], "optB88-vdW": [-1.2, 1.2, 2.9], "RPBE": [-1.4, 1.0, 2.8], "range": [1.2, 1.0, 0.8], "range_without_RPBE": [1.2, 1.0, 0.8]}}, "from_the_gas": {"about": "Of an ideal gas that is trapped at every collision, and then either leaves or takes this step, on 15 sites a nm².", "collisions_per_site_and_s_at_10_Pa": [3800.0, 3500.0, 3200.0], "log10_chance_per_collision": {"rev-vdW-DF2": [0.0, -0.1, -0.3], "r²SCAN+rVV10": [-0.6, -1.1, -1.4], "optB88-vdW": [0.0, 0.0, -0.2], "RPBE": [-12.5, -11.0, -9.9], "range": [12.5, 11.0, 9.7], "range_without_RPBE": [0.6, 1.1, 1.2]}}}, "in_rev-vdW-DF2": {"apart": {"SiClI3*": "I to 1 Ti", "SiClI2*": "Si to 1 Si and 1 Ti; I to 1 Si", "I*": "I to 1 Si and 1 Ti"}, "along_the_path": {"before": {"eV_against_the_top_on_the_structures_mesh": -0.12, "parting_Si2–I4_Å": 2.55, "bonded": "I to 1 Ti"}, "top": {"eV_against_the_top_on_the_structures_mesh": 0.0, "parting_Si2–I4_Å": 2.63, "bonded": "I to 1 Ti (×2)"}, "after": {"eV_against_the_top_on_the_structures_mesh": -0.88, "parting_Si2–I4_Å": 4.23, "bonded": "Si to 1 Si; I to 1 Si and 1 Ti"}}, "at_the_top": {"bonds_to_the_slab_Å": {"I3–Ti(s)": [3.23], "I4–Ti(s)": [3.04]}, "own_bonds_Å": {"Cl1–Si2": 2.08, "Si2–I3": 2.63, "Si2–I4": 2.63, "Si2–I5": 2.49}, "bader_charge_e": -0.26, "bader_charges_e": {"Cl1": -0.71, "Si2": 1.41, "I3": -0.28, "I4": -0.3, "I5": -0.37}, "work_function_eV": {"clean": 4.68, "with_it": 4.64}, "d_band_centre_of_the_bonded_atoms_when_clean_eV": 1.13, "largest_move_of_a_slab_atom_Å": 0.18, "wavenumbers_cm-1": "22i 18 24 28 36 47 62 64 69 80 88 124 285 338 502", "structure_Å": "Cl1 0.00 0.00 5.19; Si2 -0.52 -0.29 3.20; I3 -0.89 2.08 2.12; I4 1.48 -1.64 2.14; I5 -2.61 -1.63 3.05; Ti(s) -1.99 2.34 -0.91; Ti(s) 1.08 -1.48 -0.88"}}, "notes": ["SiClI3* is taken as it lands from the gas, with no full bond from its Si to the slab. A form with one may be much lower, and may be the one in which it lands on another face.", "In RPBE the reactant lies above the free molecule at this structure, so that method's rates here mean little."], "run_times": ["a search for a fragment's poses with the learned potential PET-MAD (77 atoms): 489 s on 16 vCPUs (AMD EPYC).", "a search for a step's saddles with the learned potential PET-MAD (77 atoms): 1,456 s on 16 vCPUs (AMD EPYC).", "rev-vdW-DF2 search for a saddle and its ends in our DFT code, with the learned potential PET-MAD choosing the steps, 2 runs (77 atoms): 417 to 929 s each on 16 vCPUs (AMD EPYC).", "rev-vdW-DF2 relaxation of a slab in our DFT code (72 atoms): 25 s on 16 vCPUs (AMD EPYC).", "rev-vdW-DF2 single point on a slab in our DFT code, with a search for lower electronic states, 3 runs (72 to 77 atoms): 14 to 319 s each on 16 vCPUs (AMD EPYC).", "r²SCAN+rVV10 single point on a slab in our DFT code, with a search for lower electronic states, 2 runs (72 to 77 atoms): 85 to 152 s each on 16 vCPUs (AMD EPYC).", "optB88-vdW single point on a slab in our DFT code, with a search for lower electronic states, 2 runs (72 to 77 atoms): 27 to 53 s each on 16 vCPUs (AMD EPYC).", "RPBE single point on a slab in our DFT code, with a search for lower electronic states, 2 runs (72 to 77 atoms): 19 to 44 s each on 16 vCPUs (AMD EPYC).", "searches for saddles and their ends with a learned potential, and not DFT (77 atoms): 9 s on one shared H100.", "rev-vdW-DF2 force constants of an adsorbate by finite differences in our DFT code (77 atoms): 471 s on 16 vCPUs (AMD EPYC)."]}